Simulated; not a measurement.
{"formula": "YCu2Te3", "space_group": "C2/m", "property": "relaxed structure and formation energy", "method": {"name": "r²SCAN+rVV10", "program": "dft", "known_error": "On compounds with a large volume per atom in our tests, it missed measured formation enthalpies by 0.06 eV per atom and volumes by 1.7% on average. Its competing phases and elements may have used any of our builds. Put on one zero, their energies agreed within 0.13 meV per atom in nine of ten, but about one magnetic run in fifty ended in another state."}, "notes": ["A learned potential took the relaxation's first steps, and DFT finished it. No distortion of lower symmetry was looked for, except any that an order of spins or orbitals brings, so the crystal may be unstable against one.", "The values with spin–orbit coupling rest on a further run, with no atom moved. All the others leave it out.", "The hull is built from a list of measured and predicted phases of these elements, in the same method. Most of those were relaxed by a learned potential and then loosely by DFT, which in a few left the potential's cell as it was.", "In our tests the cohesive energies of 22 transition metals missed by 0.4 eV per atom on average, and a compound carries its elements' errors in proportion.", "The states at the Fermi level are averaged over about 0.1 eV.", "A label such as Cu1 counts that element's sites, in the structure's order.", "The formation energy is relative to hcp Y (ferromagnetic in r²SCAN+rVV10, unlike the real metal; the moments lower that metal by about 40 meV per Y atom), fcc Cu and trigonal Te.", "Our list of phases has no other structure of this formula, so none was compared."], "values": {"formation_energy_eV_per_atom": -0.687, "energy_above_hull_meV_per_atom": 59, "cohesive_energy_eV_per_atom": 4.04, "band_gap_eV": 0.0, "states_at_fermi_level_per_eV_per_atom": 0.42, "unenhanced_sommerfeld_coefficient_mJ_per_K2_per_mol_of_atoms": 1.0, "density_g_per_cm3": 6.18, "volume_Å3_per_atom": 26.81, "magnetic_order": "none", "formation_energy_with_spin_orbit_eV_per_atom": -0.686, "band_gap_with_spin_orbit_eV": 0.0, "states_at_fermi_level_with_spin_orbit_per_eV_per_atom": 0.41, "dimensions_of_bonding": 3, "is_polar": false, "nearest_neighbours_Å": {"Cu–Te": 2.57, "Y–Cu": 2.97}, "neighbours": {"Y": "3 Cu (1 at 2.97 and 2 at 3.23 Å) and 6 Te at 2.98 to 3.16 Å [YTe₆ octahedron, angles 80 to 97°]", "Cu1": "4 Te (1 at 2.57, 1 at 2.58 and 2 at 2.65 Å), 2 Cu at 2.78 Å and 1 Y at 2.97 Å [CuTe₄ tetrahedron, angles 100 to 116°]", "Cu2": "4 Te (1 at 2.60 and 3 at 2.61 Å), 1 Cu at 2.74 Å and 2 Y at 3.23 Å [CuTe₄ tetrahedron, angles 98 to 119°]", "Te1": "3 Cu (1 at 2.58 and 2 at 2.61 Å) and 1 Y at 3.01 Å", "Te2": "3 Cu (1 at 2.57 and 2 at 2.65 Å) and 3 Y (1 at 3.12 and 2 at 3.16 Å)", "Te3": "2 Cu at 2.60 and 2.61 Å (63° apart) and 2 Y at 2.98 Å"}, "lowest_mixture_of_other_formulas": [{"formula": "Cu5Te4", "space_group": "Pmm2", "share_of_atoms": 0.469, "formation_energy_eV_per_atom": -0.076, "structure_is_from": "our own calculations"}, {"formula": "Y2Te3", "space_group": "Fddd", "share_of_atoms": 0.417, "formation_energy_eV_per_atom": -1.685, "structure_is_from": "the Materials Project"}, {"formula": "Cu7Te4", "space_group": "P-3m1", "share_of_atoms": 0.115, "formation_energy_eV_per_atom": -0.071, "structure_is_from": "OQMD"}], "energy_above_that_mixture_meV_per_atom": 59}, "structure": {"cell": {"a": 21.337, "b": 4.074, "c": 7.522, "beta": 100.24}, "sites": [["Y", "4i", 0.1524, 0, 0.0268], ["Cu", "4i", 0.2112, 0, 0.416], ["Cu", "4i", 0.4504, 0, 0.8563], ["Te", "4i", 0.0883, 0, 0.3523], ["Te", "4i", 0.2486, 0, 0.7596], ["Te", "4i", 0.4308, 0, 0.1879]], "relaxed_in": "r²SCAN+rVV10", "before_relaxation": {"source": "a calculated one from the Alexandria database", "space_group": "C2/m", "cell": {"a": 21.564, "b": 4.104, "c": 7.656, "beta": 100.55}, "sites": [["Y", "4i", 0.1523, 0, 0.0294], ["Cu", "4i", 0.2122, 0, 0.4164], ["Cu", "4i", 0.4497, 0, 0.8572], ["Te", "4i", 0.089, 0, 0.3501], ["Te", "4i", 0.248, 0, 0.7609], ["Te", "4i", 0.4307, 0, 0.1855]]}}, "notes_on_the_results": {"notes": ["Through its 6 Te, Y shares a face with 1 Cu, edges with 4 Y and 2 Cu, and corners with 9 Cu. Through its 4 Te, Cu1 shares a face with 1 Y, edges with 2 Cu, and corners with 7 Y and 4 Cu (Cu–Te–Cu 100 to 108°). Through its 4 Te, Cu2 shares edges with 2 Y and 1 Cu, and corners with 2 Y and 4 Cu (Cu–Te–Cu 102 to 108°).", "The relaxed crystal is itself among the listed phases, one from Alexandria.", "No lower state came from starting with parallel or opposed spins."]}, "run_times": {"relaxation_and_ground_state": ["The learned potential PET-MAD, first guess at the structure, which DFT may not use (12 atoms): 12 s on 4 vCPUs (Intel Xeon).", "r²SCAN+rVV10 single point, 12 runs: from 13 s (12 atoms, 120 k-points, light settings) to 2.9 min (24 atoms, 60 k-points, spin-polarised, light settings) on 4 vCPUs, summing to 12 min.", "r²SCAN+rVV10 single point (24 atoms, 60 k-points, spin-polarised, light settings): 19 s on 16 vCPUs (AMD EPYC).", "r²SCAN+rVV10 relaxation (12 atoms, 135 k-points, 6 steps): 36 s on 4 vCPUs (Intel Xeon 6975P-C).", "r²SCAN+rVV10 single point with band energies (12 atoms, 150 k-points, bands at 225 k-points): 3 s on one H100 GPU.", "r²SCAN+rVV10 single point with density of states (12 atoms, 80 k-points, 640-point k-mesh for the density of states): 41 s on 4 vCPUs (AMD EPYC 9R45).", "r²SCAN+rVV10+SOC single point with density of states (12 atoms, 80 k-points, 640-point k-mesh for the density of states): 4 s on one H100 GPU.", "Together these used 60 vCPU-minutes and 8 s of an H100."]}}